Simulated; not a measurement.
{"formula": "Tb2Co3Si5", "space_group": "Ibam", "property": "orbital make-up of the electronic states", "method": {"name": "r²SCAN, with Löwdin's projections of the states", "program": "our DFT code", "known_error": "In our tests on 61 crystals, our DFT code and VASP agreed within 0.05 eV on a centre and 1 point on a share nine times in ten, but another choice of orbitals often changes a share by 10 to 60% of itself, and typically moves a centre by 0.1 eV, or by 0.3 for an early metal's d and 0.7 for a metal's p."}, "notes": ["Our DFT code projects the states on free atoms' orbitals, made orthogonal by Löwdin's method, and our own script averages over energy, so counts and shares are approximate.", "A shell's centre is the mean energy of the middle 80% of its filled states, over all its element's atoms, and its marks are the means around their 10% and 90% points. Its count includes its share of the bonds, so a formally empty shell has one too.", "Energies are from the Fermi level, and states are counted down to −12 eV, or −17 for Tb 5d and Si 3p. A shell may have gaps between its marks, so its centre is a mean and needn't be a level. Weight in a distant band can pull a mark far out, and the centre too.", "Densities of states are of both spins, and are converged to about 5%, except beside narrow peaks and in dips. Those at the Fermi level are averaged over about 0.1 eV, so beside a steep edge they take in its tail.", "The rest of the states lies in shells that aren't named, such as most elements' outer s, or in no orbital, as between the atoms. Most metals' empty p shells aren't projected on, so their neighbours' counts and shares take in part of that weight.", "The d shell of Tb is wide enough to take in part of the neighbours' states, so its weight in the filled states and at the Fermi level can be too high.", "The remaining notes are on the crystal's structure and ground state.", "Tb is calculated as trivalent, with its 4f electrons held in the core, so their moment and levels are left out. Its PAW file is pslibrary's, regenerated with an added f projector that was set by agreement with VASP.", "r²SCAN can give a metal moments that are too large, or that the real one lacks, and can choose the wrong order."], "structure": {"cell": {"a": 9.458, "b": 11.229, "c": 5.541}, "sites": [["Tb", "8j", 0.2346, 0.3667, 0], ["Co", "4a", 0, 0, 0.25], ["Co", "8j", 0.1092, 0.6375, 0], ["Si", "4b", 0.5, 0, 0.25], ["Si", "8g", 0, 0.2289, 0.25], ["Si", "8j", 0.1559, 0.101, 0]], "relaxed_in": "r²SCAN", "starting_structure": "a calculated one from the Materials Project"}, "values": {"filled_shells": {"Tb 5d": {"electrons_per_atom": 2.5, "centre_eV": -3.09, "lower_mark_eV": -8.3, "upper_mark_eV": -0.5}, "Co 3d": {"electrons_per_atom": 8.0, "centre_eV": -1.86, "lower_mark_eV": -3.7, "upper_mark_eV": -0.7}, "Si 3p": {"electrons_per_atom": 2.8, "centre_eV": -3.85, "lower_mark_eV": -8.0, "upper_mark_eV": -1.1}}, "states_at_the_fermi_level_per_eV_per_atom": 0.46, "mean_states_per_eV_per_atom_in_ranges_from_the_fermi_level": {"−1.5 to 0 eV": 0.95, "−0.3 to 0 eV": 0.52, "0 to 0.3 eV": 0.41, "0 to 1.5 eV": 0.3}, "shares_at_the_fermi_level_percent": {"Co 3d": 47, "Si 3p": 24, "Tb 5d": 20, "the rest": 9}, "states_at_the_fermi_level_per_eV_per_atom_of_its_element": {"Tb 5d": 0.47, "Co 3d": 0.72, "Si 3p": 0.22}}, "ground_state": {"method": "r²SCAN", "program": "our DFT code", "energy_above_hull_meV_per_atom": 0, "magnetic_order_without_4f_moments": "ferromagnetic"}, "notes_on_the_results": {"notes": ["Within 1.5 eV of the Fermi level the density of states, per eV and atom and averaged over about 0.1 eV, is highest (1.89) at −1.45 eV. It stays above half of that from −1.78 to −0.93 eV, which reaches beyond those 1.5 eV. Within 1.5 eV of the Fermi level it is lowest (0.22) at +0.50 eV."]}, "run_times": {"this_property": ["Our DFT code, r²SCAN single point with density of states (20 atoms, 8×8×8 k-mesh, 14×14×14 k-mesh for the density of states, spin-polarised): 4.4 min on 16 vCPUs (AMD EPYC)."]}}